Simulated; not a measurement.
{"material": "amorphous Hf₂Si₂O₅N₂", "defect": "Cl in place of O", "method": "These results are calculated by density functional theory, in the hybrid HSE06 unless a key names another functional. The film is modelled by 6 periodic cells, with no surface, which were chosen from 12 for a low energy, a wide gap and few dangling bonds. First the learned potential PET-MAD-S 1.6 quenched them from the melt at about 70 K/ps, with springs to keep hot anions from pairing. r²SCAN then aged each by keeping whichever of over 100 local disturbances lowered it, and r²SCAN+rVV10 relaxed it to zero stress. Plain r²SCAN then relaxed its atoms once more. Each site is a random O atom of a cell. The film only relaxes about the defect, and isn't melted or annealed with it, so an impurity that was there during growth may be bonded otherwise. Our plane-wave PAW DFT code relaxed each charge at fixed volume and spin, first in r²SCAN (500 eV) from distorted starts and from the neighbouring charges' structures, and then in HSE06 (450 eV) from the best of those, at Γ. Spin–orbit coupling and zero-point motion are left out. Charged cells have Kumagai and Oba's correction, and vertical levels that of Gake et al., both in our own code, with the film's dielectric constants from perturbation theory in r²SCAN, at Γ in one to three of its cells.", "known_error": "In our tests, mostly on vacancies, H and main-group guests in oxides and nitrides, a site's thermodynamic level in HSE06 moved by 0.05 eV in VASP at the same structures (root mean square), by 0.2 in a cell four times as large, and by 0.2 with 60% more starts, which moved a mean of six sites by 0.1. Most hardly moved, and a few by 1 eV or more. Those starts moved HSE06's vertical levels by 0.4 eV, and formation energies in both HSE06 and r²SCAN by 0.2, apart from two sites in Si₃N₄. Where we compared them, HSE06's gaps of such cells lay from about 1.5 eV under measured ones (SiO₂ and AlN) to about 1 over (Nb₂O₅), so whether a level near an edge is in a real film's gap isn't settled.", "check_against_measurements": "We found no measured level of an identified defect in an amorphous nitride. In HSE06, eleven vertical levels in amorphous oxides were 0.9 eV from measured absorption, photoemission and detrapping energies (root mean square), which misses our bar of 0.6, though an absorption also has the attraction that these leave out. The error in a change was 1.2 eV, against 2.1 for predicting none. HSE06's thermodynamic levels in two silicate glasses failed against redox potentials in melts: under 80% of pairs were in order, and changes were worse than predicting none. A melt compensates each charge and these cells don't, and the errors follow the defect's charge, by about 1 eV for each unit.", "definitions": "A level is the Fermi level at which two relaxed charges are equal in energy, whatever barrier lies between them. A vertical level keeps the atoms of its first charge, and has no attraction between electron and hole. Each method's edges are its own highest filled and lowest empty levels of the same cell with nothing added. They can be tail states, and they and the film's own traps can lie on the miscoordinated atoms that a fast quench leaves. U is the level at which a charge gains an electron less that at which it loses one. It is given only at sites where every carrier is on or beside the defect, so its mean needn't be the difference of the mean levels. A carrier counts as spread if under about half of it lies in a sphere of 15 atoms' volume. So small a cell can't hold a shallow, hydrogen-like state. A state with no unpaired electron is spin-restricted. Each method has its own state of each charge, which is the lowest that it found, except that one with a spread carrier has to be 0.7 eV lower to count, and one with a carrier trapped elsewhere 0.5 eV. Charges that weren't tried can be lower, as the film itself can trap further carriers. A bond is any contact within 0.45 Å of the covalent radii's sum that no third atom bridges at over 80°. Formation energies have the Fermi level at the method's own valence edge, and exchange atoms with Cl₂ molecules and O₂ molecules. They leave out what the glass itself gained, where undoing the defect shows a gain. An atom's spin or share is that in its Voronoi cell.", "charges_tried": ["+1", "0", "−1"], "site": "5 of 6", "place_angstrom": [7.78, 6.66, 4.2], "bonds_of_the_O_that_was_there_in_r2scan": "Si at 1.61, Hf at 2.00 Å", "the_host_cells_atoms_by_number_of_bonds_in_r2scan": {"Hf": {"4": 2, "5": 2, "6": 10, "7": 6}, "N": {"3": 11, "4": 8, "5": 1}, "O": {"2": 23, "3": 24, "4": 3}, "Si": {"4": 20}}, "structure_before_relaxing_made_from_the_r2scan_host": {"lattice_angstrom": [[10.618, -0.481, -0.106], [-0.513, 11.614, -0.284], [-0.089, -0.256, 11.61]], "positions_angstrom": {"Hf1": [6.09, 10.87, 4.7], "Hf2": [5.88, 0.7, 11.68], "Hf3": [9.76, 3.67, 6.21], "Hf4": [1.76, 4.45, 9.17], "Hf5": [2.47, 8.96, 8.69], "Hf6": [9.91, 1.91, 2.24], "Hf7": [1.46, 0.13, 4.27], "Hf8": [2.86, 9.08, 4.97], "Hf9": [1.27, 7.53, 0.09], "Hf10": [4.61, 1.4, 3.72], "Hf11": [6.99, 8.47, 8.68], "Hf12": [1.08, 6.0, 3.4], "Hf13": [9.9, 6.25, 8.95], "Hf14": [1.81, 0.58, 9.73], "Hf15": [5.32, -0.4, 8.41], "Hf16": [8.43, -0.03, 9.3], "Hf17": [5.89, 6.72, 4.88], "Hf18": [1.42, 6.44, 6.51], "Hf19": [10.07, 9.62, 10.82], "Hf20": [10.38, 9.17, 7.0], "N21": [6.14, 7.63, 6.65], "N22": [10.36, 0.13, 10.39], "N23": [6.43, 0.44, 9.86], "N24": [4.68, 5.22, 5.79], "N25": [2.71, 1.22, 2.49], "N26": [1.7, 9.86, 3.48], "N27": [3.56, 3.17, 3.98], "N28": [1.33, 4.07, 2.5], "N29": [8.08, 9.82, 10.1], "N30": [0.23, 5.09, 7.69], "N31": [3.77, 3.9, 9.77], "N32": [4.62, 10.05, 6.0], "N33": [8.84, 2.13, 9.4], "N34": [4.44, 7.88, 3.98], "N35": [3.41, 7.6, 6.94], "N36": [6.13, 10.68, 0.53], "N37": [3.26, 1.52, 11.28], "N38": [-0.24, 3.24, 0.46], "N39": [10.15, 5.33, 4.83], "N40": [0.63, 1.97, 3.83], "O41": [10.26, 7.29, 3.1], "O42": [2.8, 5.41, 7.72], "O43": [8.35, 2.83, 2.98], "O44": [2.47, 7.1, 2.05], "O45": [5.02, 6.34, 1.87], "O46": [7.47, 2.22, 0.49], "O47": [5.77, 5.27, 11.04], "O48": [8.82, 7.84, 8.15], "O49": [6.4, 3.51, 9.19], "O50": [4.63, 1.17, 7.47], "O51": [4.69, 9.06, 8.51], "O52": [9.15, 0.14, 1.98], "O53": [9.87, 9.94, 2.9], "O54": [4.3, 8.8, 1.39], "O55": [5.83, 2.0, 2.27], "O56": [2.04, 4.97, 5.07], "O57": [4.47, 3.91, 0.88], "O58": [8.12, 3.71, 7.21], "O59": [2.02, 1.0, 7.81], "O60": [5.23, 5.86, 8.55], "O61": [1.74, 7.43, 4.76], "O62": [2.45, 8.1, 10.43], "O63": [8.56, 4.93, 9.47], "O64": [5.99, 1.1, 5.02], "O65": [6.79, 4.5, 1.77], "O66": [2.13, 4.4, -0.09], "O67": [7.2, 9.95, 3.24], "O68": [10.13, 1.73, 6.39], "O69": [0.36, 5.96, 1.21], "O70": [8.37, 9.26, 0.91], "O71": [1.72, 9.71, 6.63], "O72": [3.01, 10.9, 9.09], "O73": [3.08, 0.7, 5.34], "O74": [7.27, -1.31, 8.09], "O75": [9.26, 10.97, 7.5], "O76": [0.87, 5.91, 10.16], "O77": [10.39, 10.8, 5.43], "O78": [0.55, 10.12, 9.12], "O79": [3.05, 3.07, 6.58], "O80": [-0.44, 8.03, 10.62], "O81": [4.67, 10.92, 3.02], "O82": [0.99, 2.65, 9.65], "O83": [9.69, 7.99, 5.55], "O84": [0.76, 7.8, 7.92], "O85": [1.76, -0.21, 0.22], "O86": [0.51, 9.14, 1.12], "O87": [6.41, 8.04, 10.59], "O88": [8.33, -0.1, 5.69], "O89": [3.76, 11.34, 0.65], "Si90": [7.13, 2.93, 1.91], "Si91": [9.35, 6.81, 4.5], "Si92": [3.2, 1.47, 6.83], "Si93": [5.55, 5.13, 0.95], "Si94": [10.17, 1.83, 10.39], "Si95": [4.04, 7.54, 2.38], "Si96": [8.38, 10.25, 2.23], "Si97": [0.35, 9.21, 2.73], "Si98": [4.81, 8.63, 6.88], "Si99": [9.75, 0.18, 6.35], "Si100": [8.0, 3.52, 8.86], "Si101": [7.07, 9.29, 11.37], "Si102": [0.84, 4.42, 0.93], "Si103": [4.27, 6.06, 7.24], "Si104": [4.78, 10.32, 1.49], "Si105": [3.4, 3.22, 11.27], "Si106": [2.08, 2.71, 3.21], "Si107": [3.43, 4.12, 5.36], "Si108": [5.3, 4.61, 9.61], "Si109": [2.92, 0.67, 0.92], "Cl110": [7.78, 6.66, 4.2]}}, "gap_in_hse06_ev": 4.62, "gap_in_r2scan_ev": 3.65, "levels": [{"charges": "+1/0", "above_valence_edge_in_hse06_ev": 3.82, "below_conduction_edge_in_hse06_ev": 0.8, "above_valence_edge_in_r2scan_ev": 3.09}, {"charges": "0/−1", "above_valence_edge_in_hse06_ev": 2.34, "below_conduction_edge_in_hse06_ev": 2.28, "above_valence_edge_in_r2scan_ev": 1.77}, {"charges": "+1/−1", "above_valence_edge_in_hse06_ev": 3.08, "below_conduction_edge_in_hse06_ev": 1.54, "above_valence_edge_in_r2scan_ev": 2.43}], "vertical_levels": [{"from_charge": "0", "to_charge": "+1", "above_valence_edge_in_hse06_ev": 1.51, "below_conduction_edge_in_hse06_ev": 3.11}, {"from_charge": "0", "to_charge": "−1", "above_valence_edge_in_hse06_ev": 4.5, "below_conduction_edge_in_hse06_ev": 0.12}, {"from_charge": "−1", "to_charge": "0", "above_valence_edge_in_hse06_ev": 0.85, "below_conduction_edge_in_hse06_ev": 3.77}], "u_by_charge_in_hse06_ev": {"0": -1.48}, "states_in_hse06": [{"charge": "+1", "unpaired_electrons": 0, "lowest_of_the_charges_tried_at_fermi_levels": "below 3.08 eV", "formation_energy_in_hse06_ev": 1.08, "formation_energy_in_r2scan_ev": 1.63, "correction_included_in_hse06_ev": 0.24, "bonds_of_the_added_Cl": "Si at 2.14, Hf at 2.50 Å", "unpaired_electrons_tried_in_either_method": [0], "starts": {"HSE06": 1, "r²SCAN": 10}, "largest_force_ev_per_angstrom": 0.028, "relaxed_positions_of_atoms_that_moved_over_0.15_angstrom": {"Hf17": [5.71, 6.67, 4.88], "O41": [10.43, 7.34, 3.06], "Si91": [9.63, 6.9, 4.47], "Cl110": [7.76, 6.68, 3.44]}}, {"charge": "0", "unpaired_electrons": 1, "carriers": "on or beside the defect", "formation_energy_in_hse06_ev": 4.9, "formation_energy_in_r2scan_ev": 4.72, "bonds_of_the_added_Cl": "Si at 2.39, Hf at 2.53 Å", "atoms_with_most_spin": [{"atom": "Si91", "spin": 0.44, "from_the_added_atom_angstrom": 2.4, "bonds": "O at 1.62, N at 1.73, O at 1.81, Cl at 2.39 Å"}, {"atom": "Cl110", "spin": 0.18}, {"atom": "Hf17", "spin": 0.11, "from_the_added_atom_angstrom": 2.5, "bonds": "N at 2.00, N at 2.03, N at 2.10, Cl at 2.53 Å"}], "unpaired_electrons_tried_in_either_method": [1], "starts": {"HSE06": 1, "r²SCAN": 14}, "largest_force_ev_per_angstrom": 0.023, "relaxed_positions_of_atoms_that_moved_over_0.15_angstrom": {"O45": [4.87, 6.26, 1.82], "O67": [7.23, 10.11, 3.23], "Cl110": [7.54, 7.0, 2.99]}}, {"charge": "−1", "unpaired_electrons": 0, "carriers": "on or beside the defect", "lowest_of_the_charges_tried_at_fermi_levels": "above 3.08 eV", "formation_energy_in_hse06_ev": 7.24, "formation_energy_in_r2scan_ev": 6.49, "correction_included_in_hse06_ev": 0.04, "bonds_of_the_added_Cl": "Si at 2.37, Hf at 2.54 Å", "shortest_new_or_shortened_unbridged_contacts_between_the_films_cations": ["Hf17–Si91 at 2.91 Å"], "unpaired_electrons_tried_in_either_method": [0, 2], "starts": {"HSE06": 1, "r²SCAN": 26}, "largest_force_ev_per_angstrom": 0.011, "relaxed_positions_of_atoms_that_moved_over_0.15_angstrom": {"Hf12": [0.92, 6.13, 3.39], "O41": [10.59, 7.32, 2.76], "O52": [9.28, 0.16, 1.89], "O67": [7.31, 10.16, 3.26], "O83": [9.63, 7.86, 5.61], "O85": [1.76, -0.07, 0.15], "O86": [0.69, 9.37, 0.98], "O88": [8.27, -0.01, 5.8], "Si91": [8.84, 6.45, 5.22], "Si97": [0.51, 9.28, 2.6], "Cl110": [7.73, 7.01, 3.2]}}]}